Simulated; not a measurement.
{"formula": "La2CuSi", "space_group": "Amm2", "property": "relaxed structure and formation energy", "method": {"name": "r²SCAN", "program": "dft", "known_error": "On alloys and other crystals with few anions or none in our tests, it missed measured formation enthalpies by 0.05 eV per atom and volumes by 1.5% on average. Its competing phases and elements may have used any of our builds. Put on one zero, their energies agreed within 0.13 meV per atom in nine of ten, but about one magnetic run in fifty ended in another state."}, "notes": ["A learned potential took the relaxation's first steps, and DFT finished it. No distortion of lower symmetry was looked for, except any that an order of spins or orbitals brings, so the crystal may be unstable against one.", "The hull is built from a list of measured and predicted phases of these elements, in the same method. Most of those were relaxed by a learned potential and then loosely by DFT, which in a few left the potential's cell as it was.", "In our tests the cohesive energies of 22 transition metals missed by 0.4 eV per atom on average, and a compound carries its elements' errors in proportion.", "The states at the Fermi level are averaged over about 0.1 eV.", "A label such as La1 counts that element's sites, in the structure's order.", "The formation energy is relative to double hcp La, fcc Cu and diamond Si."], "caution": "Some of these results are doubtful; see the notes after them.", "values": {"formation_energy_eV_per_atom": -0.5, "energy_above_hull_meV_per_atom": 38, "cohesive_energy_eV_per_atom": 4.61, "band_gap_eV": 0.0, "states_at_fermi_level_per_eV_per_atom": 0.67, "unenhanced_sommerfeld_coefficient_mJ_per_K2_per_mol_of_atoms": 1.58, "density_g_per_cm3": 5.95, "volume_Å3_per_atom": 25.76, "magnetic_order": "ferromagnetic", "kind_of_order_is_decided_in_this_method": true, "net_moment_μB_per_formula_unit": 0.88, "dimensions_of_bonding": 3, "is_polar": true, "nearest_neighbours_Å": {"Cu–Si": 2.49, "La–Cu": 3.09, "La–Si": 3.15}, "neighbours": {"La1": "3 Cu (2 at 3.09 and 1 at 3.44 Å), 4 Si at 3.15 Å and 6 La (2 at 3.86 and 4 at 3.87 Å)", "La2": "3 Si (2 at 3.17 and 1 at 3.33 Å), 4 Cu at 3.18 Å and 6 La (2 at 3.86 and 4 at 3.87 Å)", "Cu": "2 Si at 2.49 Å (116° apart) and 7 La (2 at 3.09, 4 at 3.18 and 1 at 3.44 Å)", "Si": "2 Cu at 2.49 Å (116° apart) and 7 La (4 at 3.15, 2 at 3.17 and 1 at 3.33 Å)"}, "lowest_mixture_of_other_formulas": [{"formula": "La11Cu4Si6", "space_group": "C2/m", "share_of_atoms": 0.875, "formation_energy_eV_per_atom": -0.586, "structure_is_by_analogy": true}, {"formula": "LaCu2", "space_group": "P6/mmm", "share_of_atoms": 0.125, "formation_energy_eV_per_atom": -0.195, "structure_is_from": "the Materials Project"}], "energy_above_that_mixture_meV_per_atom": 38}, "structure": {"cell": {"a": 4.224, "b": 4.313, "c": 11.311}, "sites": [["La", "2a", 0, 0, 0], ["La", "2b", 0.5, 0, 0.2852], ["Cu", "2a", 0, 0, 0.6959], ["Si", "2b", 0.5, 0, 0.58]], "relaxed_in": "r²SCAN", "before_relaxation": {"source": "a calculated one from the Alexandria database", "space_group": "Amm2", "cell": {"a": 4.228, "b": 4.379, "c": 10.991}, "sites": [["La", "2a", 0, 0, 0], ["La", "2b", 0.5, 0, 0.2853], ["Cu", "2a", 0, 0, 0.6986], ["Si", "2b", 0.5, 0, 0.578]]}}, "notes_on_the_results": {"notes": ["Learned potentials relaxed some other structures of this formula and put them higher, and DFT didn't calculate them. The nearest is in space group Fm-3m, and is estimated to lie about 100 meV per atom higher.", "The relaxed crystal is itself among the listed phases, one from Alexandria.", "DFT often gives a metal weak moments that the real one lacks, so this one's may not be real."]}, "run_times": {"relaxation_and_ground_state": ["The learned potential PET-MAD, first guess at the structure, which DFT may not use (4 atoms): 15 s on 4 vCPUs (Intel Xeon).", "r²SCAN single point, 10 runs: from 10 s (4 atoms, 480 k-points, light settings) to 47 s (8 atoms, 288 k-points, spin-polarised, light settings) on 4 vCPUs (AMD EPYC), summing to 4.5 min.", "r²SCAN single point, 3 runs (spin-polarised, light settings): from 34 s (8 atoms, 240 k-points) to 70 s (16 atoms, 144 k-points) on 16 vCPUs (AMD EPYC), summing to 2.7 min.", "r²SCAN relaxation, 3 runs (4 atoms): from 23 s (420 k-points, spin-polarised, 7 steps) to 62 s (2,112 k-points, spin-polarised, 4 steps) on 16 vCPUs (AMD EPYC), summing to 1.9 min.", "r²SCAN relaxation (4 atoms, 420 k-points, 8 steps): 26 s on 4 vCPUs (AMD EPYC).", "r²SCAN single point with band energies (4 atoms, 2,112 k-points, bands at 351 k-points, spin-polarised): 37 s on 16 vCPUs (AMD EPYC).", "Together these used 1.7 vCPU-hours."]}}